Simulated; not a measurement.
{"formula": "Ca4Cu3Zn2P5", "space_group": "P6_3/mmc", "property": "Seebeck coefficient against doping and temperature", "of": {"carriers": "holes"}, "method": {"name": "Boltzmann equation at a constant relaxation time, on r²SCAN's bands with spin–orbit coupling", "program": "The DFT code and BoltzTraP2 26.3.1", "known_error": "In our tests on six undoped semimetals at 300 K, it had the wrong sign in four, and missed the measured coefficients by 9 to 177 μV/K. In later tests with the DFT code on ScAs and WSi₂, whose bands overlap by over 1 eV, it had the right signs, and missed their small coefficients by up to 7 μV/K. In our tests on 18 doped crystals with gaps under 1 eV in r²SCAN, it missed 76 measured coefficients by 24 μV/K in the median, and nine in ten by under 100. Our checks add no k-points between the lines that a note describes, so a value can occasionally be off by several times what they show, above all where many bands cross near an edge, as in a supercell."}, "notes": ["The undoped values hang on the gap, and the coefficient above all on the assumption that electrons and holes have the same relaxation time.", "Each mass is that of one parabolic band with as many holes and the same conductivity or Seebeck coefficient. Those are of the holes alone, and count the undoped crystal's own among them.", "While one sign of carrier conducts, the coefficient depends on how the relaxation time changes with energy, and not on its length. The second set of values has scattering in proportion to the density of states, which in doped crystals missed measurements by more, nearly always falling short, and sometimes had the wrong sign.", "Doping only moves the Fermi level in the static crystal's bands, which is crude at 10²¹ per cm³. Phonon drag and polarons are left out, and whether the crystal can be so doped or so heated isn't calculated."], "caution": "Some of these results are doubtful; see the notes after them.", "structure": {"cell": {"a": 4.013, "c": 37.248}, "sites": [["Ca", "4e", 0, 0, 0.0914], ["Ca", "4e", 0, 0, 0.1971], ["Cu", "2c", "1/3", "2/3", 0.25], ["Cu", "4f", "1/3", "2/3", 0.6438], ["Zn", "4f", "1/3", "2/3", 0.0244], ["P", "2d", "1/3", "2/3", 0.75], ["P", "4f", "1/3", "2/3", 0.1442], ["P", "4f", "1/3", "2/3", 0.5432]], "relaxed_in": "r²SCAN", "starting_structure": "a measured one from the Crystallography Open Database"}, "values": {"net_doping_per_cm3": [1e+18, 1e+19, 1e+20, 1e+21], "seebeck_coefficient_microvolt_per_K": {"300 K": [132, 186, 57, null], "600 K": [72, 93, 99, null], "900 K": [52, 61, 103, null]}, "seebeck_coefficient_with_scattering_by_density_of_states_microvolt_per_K": {"300 K": [212, 172, 49, null], "600 K": [164, 158, 77, null], "900 K": [129, 126, 86, null]}, "seebeck_coefficient_by_axis_microvolt_per_K": {"a": {"300 K": [150, 191, 57, null], "600 K": [89, 106, 100, null], "900 K": [68, 76, 108, null]}, "c": {"300 K": [null, null, null, null], "600 K": [null, null, null, null], "900 K": [null, null, null, null]}}, "conductivity_over_relaxation_time_1e18_per_ohm_m_s": {"300 K": [0.58, 1.1, 9.3, null], "600 K": [3.2, 3.4, 9.1, null], "900 K": [6.9, 7.1, 10, null]}, "conductivity_over_relaxation_time_by_axis_1e18_per_ohm_m_s": {"a": {"300 K": [0.84, 1.7, 14, null], "600 K": [4.6, 5.0, 14, null], "900 K": [10, 10, 15, null]}, "c": {"300 K": [null, null, null, null], "600 K": [null, null, null, null], "900 K": [null, null, null, null]}}, "undoped_seebeck_coefficient_microvolt_per_K": {"300 K": 112, "600 K": 70, "900 K": 51}, "undoped_seebeck_coefficient_with_scattering_by_density_of_states_microvolt_per_K": {"300 K": 214, "600 K": 165, "900 K": 129}, "undoped_seebeck_coefficient_by_axis_microvolt_per_K": {"a": {"300 K": 131, "600 K": 86, "900 K": 67}, "c": {"300 K": null, "600 K": null, "900 K": null}}, "undoped_conductivity_over_relaxation_time_1e18_per_ohm_m_s": {"300 K": 0.55, "600 K": 3.2, "900 K": 6.9}, "undoped_conductivity_over_relaxation_time_by_axis_1e18_per_ohm_m_s": {"a": {"300 K": 0.79, "600 K": 4.6, "900 K": 9.9}, "c": {"300 K": null, "600 K": null, "900 K": null}}, "undoped_carriers_of_each_sign_per_cm3": {"300 K": 4.2e+18, "600 K": 2.6e+19, "900 K": 6.1e+19}, "fermi_level_below_the_valence_band_top_eV": {"300 K": [-0.01, 0.02, 0.15, null], "600 K": [0.02, 0.03, 0.14, null], "900 K": [0.06, 0.06, 0.14, null]}, "conductivity_mass_in_electron_masses": {"300 K": [0.29, 0.29, 0.3, null], "600 K": [0.3, 0.3, 0.32, null], "900 K": [0.33, 0.33, 0.35, null]}, "seebeck_mass_in_electron_masses": {"300 K": [0.54, 0.54, 0.42, null], "600 K": [0.47, 0.46, 0.42, null], "900 K": [0.44, 0.44, 0.43, null]}, "highest_power_factor_over_relaxation_time_1e10_W_per_m_K2_s": {"300 K": 5.4, "600 K": 9.1, "900 K": 18}, "doping_at_that_power_factor_per_cm3": {"300 K": 3e+19, "600 K": 8e+19, "900 K": 7e+20}, "seebeck_coefficient_at_that_power_factor_microvolt_per_K": {"300 K": 138, "600 K": 108, "900 K": 65}, "with_a_coefficient_of_at_least_100_microvolt_per_K": {"highest_power_factor_over_relaxation_time_1e10_W_per_m_K2_s": {"900 K": 14}, "doping_at_that_power_factor_per_cm3": {"900 K": 2e+20}, "seebeck_coefficient_at_that_power_factor_microvolt_per_K": {"900 K": 100}}, "gap_of_these_bands_eV": 0.09}, "ground_state": {"method": "r²SCAN", "program": "dft", "energy_above_hull_meV_per_atom": 0, "magnetic_order": "none"}, "notes_on_the_results": {"notes": ["The undoped crystal's own electrons and holes change the coefficient by 10 μV/K or more up to 10¹⁹ per cm³ at 300 K, up to 10¹⁹ at 600 K and up to 10²⁰ at 900 K, and the second set's often at heavier doping and lower temperature too. Those values hang on the gap, and on giving electrons and holes the same relaxation time. r²SCAN usually makes a gap too narrow. HSE06 gives these bands a gap of 0.59 eV.", "The bands have a gap of 0.09 eV, against a gap of 0.10 eV without spin–orbit coupling. A narrow gap or an overlap can change much with the method, and these results with it.", "The sums count the calculated bands' states within 1.2 eV of the band edges, with BoltzTraP2's limit on the Fermi function's argument (fd._FD_XMAX) set to 60. For the second set, our script finds the mean squared velocity at each energy in bins of 0.005 meV, on up to eight randomly shifted k-meshes.", "BoltzTraP2 interpolated the bands from 246 k-points that symmetry leaves distinct, and misses further points near the edges by about 2 meV. The crystal's lattice planes lie up to 37.2 Å apart, so each k-point near a band edge was put on a line of 16 across the zone, at right angles to those planes. As a check, the sums were repeated with lines of half as many, and with a Fourier series that is smoother from one line to the next, and on a coarser mesh of the interpolated bands, each time with other random shifts. That changes the given tables of Seebeck coefficients and conductivities by 5% or less, with a coefficient's size taken as at least 86 μV/K and at most 500. Any that it changes by over 5%, or doesn't give, is null, as is an axis's coefficient wherever its conductivity is. So is any mass or power factor that rests on one, or itself changes by over 10%, or whose best doping isn't settled.", "A Seebeck coefficient is also null where the Fermi level would lie over 0.5 eV beyond the gap, which wasn't calculated.", "The values without an axis are for grains of all orientations side by side. It can conduct under 5% as well along c as it does at best, so the coefficient there is of little use, and a few carriers of the other sign can set it.", "The highest power factor is sought among the dopings of 10¹⁷ to 10²¹ per cm³ that give the coefficient the carriers' own sign, and leave the Fermi level within 0.5 eV of the gap. At 900 K it is still rising at one of those limits. At 900 K its coefficient is under 100 μV/K in size, so the carriers' own conduction of heat would leave a poor thermoelectric.", "The remaining notes are on the crystal's structure and ground state.", "In r²SCAN, a gap as narrow as this crystal's is often half the real one, or less."]}, "run_times": {"this_property": ["r²SCAN+SOC single point with band energies, 4 runs (28 atoms, 49 k-points): from 17 s (bands at 12 k-points) to 1.9 min (bands at 53 k-points) on 16 vCPUs, summing to 3.2 min.", "r²SCAN+SOC single point with band energies, 2 runs (28 atoms, 49 k-points): 5.7 min (bands at 94 k-points) and 17 min (bands at 95 k-points) on 16 vCPUs (Intel Xeon).", "BoltzTraP2, band interpolation and Boltzmann transport, 4 runs (28 atoms, 20 bands): from 20 s (138 irreducible k-points) to 87 s (246 irreducible k-points) on 4 vCPUs (Intel Xeon), summing to 4.4 min.", "Together these used 7.3 vCPU-hours."]}}